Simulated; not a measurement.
{"formula": "GaAs", "space_group": "F-43m", "property": "a dopant's or impurity's charge states, levels and formation energy", "of": {"defect": "interstitial Cr"}, "series": ["Guests between the atoms in GaAs (F-43m)", "Cr between the atoms in different crystals"], "results": {"r²SCAN": {"method": {"name": "r²SCAN supercell at one k-point, searched from several starting structures in PBEsol, corrected for its size, and set against HSE06's band edges, with the energies of the states that are stable or nearly so from a larger supercell of 128 atoms at four k-points", "program": "VASP 6.6.1 for the supercells and the alignment of the band edges, and our DFT code for the host's permittivities, gap in HSE06 and competing phases, with our own scripts for the search, the relaxations and the size correction", "known_error": "As it's run here, against 10 measured levels of interstitials (all in Si or Ge), this method was 0.08 eV off on average, or 7% of the gap (18% at worst), where guessing mid-gap is 27% off. Any that it didn't find in the gap (2) count as at its edge. That passed our mark. The tests of the method as it's run here weren't blind: the calculation, and our rules for which values count, were refined after results on those cases had been seen, though nothing was fitted to them. Formation energies were checked only for 8 interstitial 3d metals in Si, and were 0.43 eV (16%) from measured ones on average, and mostly too low.", "formation_energies": "They are VASP's, all raised by 0.03 eV, which is our DFT code's difference from it on single points at a charge of +1, each with its own elements. That is because VASP's PAW files here are lighter."}, "values": {"host_band_gap_in_HSE06_eV": 1.36, "stable_charges": [1, 0], "further_charges_may_be_stable": true, "transition_levels": [{"charges": "+1/0", "above_valence_band_eV": null, "below_conduction_band_eV": null}], "formation_energy_with_fermi_level_at_valence_band_top_eV": {"+3": 1.97, "+2": 1.35, "+1": 1.32, "0": null}, "formation_energy_with_fermi_level_in_mid_gap_eV": 2.0, "growth_for_these_energies": {"favours_the_defect": "most", "chemical_potentials_from_elements_at_0_K_eV": {"Cr": -0.07}, "in_equilibrium_with": ["solid CrGa (structure by analogy)", "solid CrAs from the Materials Project"]}, "unpaired_electrons": {"+1": 5}}, "bader_charges": {"method": "Bader's partition of r²SCAN's density in our DFT code, on VASP's structures and spins, in units of e. They are usually much smaller than formal charges.", "by_the_cell's_charge": {"+1": {"guest": 0.76, "nearest_neighbours": [{"element": "Ga", "count": 6, "mean_charge": 0.73, "in_the_perfect_crystal": 0.77}, {"element": "As", "count": 4, "mean_charge": -0.86, "in_the_perfect_crystal": -0.77}]}}}, "second_code": {"method": "Our DFT code repeated the stable states in r²SCAN as single points on VASP's structures and spins, with its own PAW files and its own energies of the elements. It then searched each for a lower electronic state, with the spin free and the atoms held. The structures, the band edges, any change in a larger supercell and any hydrogen-like estimate are taken from the first calculation, so those aren't checked.", "formation_energy_from_the_elements_in_mid_gap": {"VASP_eV": 1.9, "dft_eV": 1.93, "difference_as_percent": 1.5}, "search_by_charge": {"+1": "It found no state more than 0.05 eV lower."}}}, "HSE06": {"method": {"name": "HSE06 supercell at one k-point, with the atoms relaxed from where r²SCAN left them after a search in PBEsol, and corrected for its size, with r²SCAN's changes of energy in a larger supercell of 128 atoms at four k-points", "program": "Our DFT code, after the semilocal runs in VASP 6.6.1, with our own scripts for the search, the relaxations and the size correction", "known_error": "As it's run here, against 9 measured levels of interstitials (all in Si or Ge), this method was 0.13 eV off on average, or 12% of the gap (28% at worst), where guessing mid-gap is 26% off. Any that it didn't find in the gap (2) count as at its edge. That missed our pass mark, since it lacked over a fifth of the levels. It gave no value for 1 more. The tests of the method as it's run here weren't blind: the calculation, and our rules for which values count, were refined after results on those cases had been seen, though nothing was fitted to them."}, "values": {"host_band_gap_eV": 1.36, "stable_charges": [1, 0], "further_charges_may_be_stable": true, "transition_levels": [{"charges": "+1/0", "above_valence_band_eV": null, "below_conduction_band_eV": null}]}, "second_code": {"method": "For a random sample, VASP repeated this study in HSE06 with its own PAW files, from the same structures of r²SCAN's, which it relaxed. It shares the host's gap, the step from the supercell's k-point to the valence-band top, the permittivity and r²SCAN's changes in a larger supercell. It tried only the spins that r²SCAN had, and made no search for a lower state.", "result": "Neither code has a settled deep level."}}, "DD-RSH-CAM": {"method": {"name": "DD-RSH-CAM supercell at one k-point, with the atoms relaxed from where r²SCAN left them after a search in PBEsol, and corrected for its size, with r²SCAN's changes of energy in a larger supercell of 128 atoms at four k-points", "program": "Our DFT code, after the semilocal runs in VASP 6.6.1, with our own scripts for the search, the relaxations and the size correction", "known_error": "As it's run here, against 9 measured levels of interstitials (all in Si or Ge), this method was 0.23 eV off on average, or 20% of the gap (54% at worst), and mostly too high, where guessing mid-gap is 26% off. Any that it didn't find in the gap (2) count as at its edge. That missed our pass mark, since it lacked over a fifth of the levels. It gave no value for 1 more. The tests of the method as it's run here weren't blind: the calculation, and our rules for which values count, were refined after results on those cases had been seen, though nothing was fitted to them."}, "values": {"host_band_gap_eV": 1.57, "stable_charges": [2, 1, 0], "further_charges_may_be_stable": true, "transition_levels": [{"charges": "+2/+1", "above_valence_band_eV": 0.1, "below_conduction_band_eV": 1.47}, {"charges": "+1/0", "above_valence_band_eV": null, "below_conduction_band_eV": null}]}, "second_code": {"method": "For a random sample, VASP repeated this study in DD-RSH-CAM with its own PAW files, from the same structures of r²SCAN's, which it relaxed. It shares the host's gap, the step from the supercell's k-point to the valence-band top, the permittivity and r²SCAN's changes in a larger supercell. It tried only the spins that r²SCAN had, and made no search for a lower state."}}}, "agreement": "The functionals r²SCAN, HSE06 and DD-RSH-CAM agree that this defect can turn positive (a donor level), but not on its charges: in r²SCAN and HSE06 it is stable at a charge of +1 and 0; in DD-RSH-CAM at +2, +1 and 0. A level counts here however deep it is, and needn't dope the crystal. Further charges may be stable in each. No level has a value in two of them. Levels that aren't settled in r²SCAN, HSE06 and DD-RSH-CAM are left out of this comparison, and may differ more. These results aren't independent: the hybrids start from r²SCAN's structures and spins, or from each other's, and try no other charge, and r²SCAN takes HSE06's band edges.", "formation_energy_from_the_elements_in_mid_gap": {"about": "The guest comes from its element at 0 K, and any atom that it replaces returns to its own, so no compound limits their chemical potentials. The Fermi level is in the middle of HSE06's gap, and each method has its own lowest charge there. The elements have r²SCAN's structures and magnetic orders in each method, but for weak moments and moves worth under 0.05 eV, and any change that r²SCAN found in a larger supercell is added in each. Unless it's noted otherwise, the r²SCAN and rev-vdW-DF2 values are VASP's, shifted by our DFT code's difference from it on single points in r²SCAN. The HSE06 value comes from the same code and supercells as its levels, with no dispersion forces. The rev-vdW-DF2 value comes from single points in VASP on r²SCAN's structures and spins, at each charge within 0.5 eV of the lowest in r²SCAN. HSE06's and rev-vdW-DF2's formation energies haven't been checked against measurements.", "r²SCAN": {"program": "VASP, shifted towards our DFT code", "charge": 1, "energy_eV": 1.93}, "HSE06": {"no_value": "It isn't settled in this method."}, "rev-vdW-DF2": {"program": "VASP, shifted towards our DFT code", "charge": 1, "energy_eV": 2.4}, "agreement": {"on_the_sign": "they agree", "spread_eV": 0.47, "spread_as_percent_of_the_mean_size": 22}}, "explaining_quantities": {"about": "These are for the first supercell, and the charges that came out stable, except those whose energy is only an estimate. Each functional relaxes from the last one's structure, and stops once it's predicted to gain under 8 meV more (16 in r²SCAN, after its first step), so distances may be a few hundredths of an Å off its own minimum, or still the last one's. One k-point can split bonds that should be equal, by as much as 6% for a soft centre in a narrow gap, and so a splitting of that size doesn't show a real distortion. A guest's move off its site may be false too. Orbitals are Kohn–Sham ones at the supercell's one k-point, which misses the band edges, and count from that functional's own valence-band top with no correction for the cell's charge, so they aren't transition levels. The nearest atoms needn't all be bonded.", "host_band_edges_on_r²SCAN's_structure_with_the_mean_potentials_aligned": {"r²SCAN": {"valence_band_top_eV": 0.0, "conduction_band_bottom_eV": 0.93}, "HSE06": {"valence_band_top_eV": -0.17, "conduction_band_bottom_eV": 1.19}}, "host_static_permittivity_in_r²SCAN_principal_values": [13.6, 13.6, 13.6], "r²SCAN": {"moments_and_shares": "within VASP's atomic spheres", "by_charge": {"+1": {"no_atom_moved_in_this_functional": true, "nearest_atoms_Å": {"As": [2.53, 2.54, 2.54, 2.55], "Ga": [2.86, 2.87, 2.87, 2.88, 2.89, 2.9]}, "largest_move_of_a_host_atom_Å": 0.11, "the_cell's_moment_μB": 5, "moment_on_the_guest_μB": 3.58, "highest_filled_orbital": {"eV": 0.25, "percent_on_the_guest": 44}, "lowest_empty_orbital": {"eV": 1.7, "percent_on_the_guest": 3}}}}, "HSE06": {"moments_and_shares": "Hirshfeld's and Voronoi's, in our DFT code", "by_charge": {"+1": {"is_settled": false, "nearest_atoms_Å": {"As": [2.54, 2.55, 2.55, 2.55], "Ga": [2.88, 2.88, 2.88, 2.89, 2.9, 2.9]}, "largest_move_of_a_host_atom_Å": 0.1, "the_cell's_moment_μB": 5, "moment_on_the_guest_μB": 3.99, "highest_filled_orbital": {"eV": 0.07, "percent_on_the_guest": 21}, "lowest_empty_orbital": {"eV": 2.15, "percent_on_the_guest": 6}}}}, "DD-RSH-CAM": {"moments_and_shares": "Hirshfeld's and Voronoi's, in our DFT code", "by_charge": {"+2": {"nearest_atoms_Å": {"Ga": [2.66, 2.66, 2.66, 2.67], "As": [2.76, 2.76, 2.8, 2.8, 2.9, 2.93]}, "largest_move_of_a_host_atom_Å": 0.22, "the_cell's_moment_μB": 4, "moment_on_the_guest_μB": 3.69, "highest_filled_orbital": {"eV": -0.27, "percent_on_the_guest": 1}, "lowest_empty_orbital": {"eV": 1.5, "percent_on_the_guest": 53}}, "+1": {"nearest_atoms_Å": {"As": [2.55, 2.55, 2.55, 2.56], "Ga": [2.88, 2.88, 2.89, 2.89, 2.9, 2.91]}, "largest_move_of_a_host_atom_Å": 0.1, "the_cell's_moment_μB": 5, "moment_on_the_guest_μB": 4.12, "highest_filled_orbital": {"eV": -0.01, "percent_on_the_guest": 12}, "lowest_empty_orbital": {"eV": 2.22, "percent_on_the_guest": 7}}}}}, "structure": {"host": {"relaxed_in": "r²SCAN", "relaxed_by": "our DFT code", "cell": {"a": 5.668}, "sites": [["Ga", "4a", 0, 0, 0], ["As", "4c", 0.25, 0.25, 0.25]], "starting_structure": "a measured one from the Crystallography Open Database"}, "defect_in_r²SCAN": {"supercell_vectors_Å": [[-8.502, 0.0, 8.502], [0.0, 8.502, 8.502], [-8.502, 8.502, 0.0]], "the_16_nearest_atoms_from_the_guest_by_charge_Å": {"+1": [["As", 1.46, 1.48, -1.45], ["As", -1.47, -1.47, -1.46], ["As", -1.47, 1.47, 1.47], ["As", 1.46, -1.46, 1.48], ["Ga", 0.01, 0.0, -2.86], ["Ga", 0.0, -2.87, 0.01], ["Ga", 2.87, 0.0, 0.01], ["Ga", -2.88, 0.0, 0.01], ["Ga", -0.01, 0.0, 2.89], ["Ga", 0.0, 2.9, 0.01], ["As", 1.43, -1.42, -4.24], ["As", -1.42, 1.43, -4.24], ["As", 1.42, -4.25, -1.41], ["As", 4.25, -1.42, -1.41], ["As", -4.25, -1.42, 1.43], ["As", -1.42, -4.25, 1.44]]}}}, "notes": {"on all the methods": ["Charges from +4 to −2 were calculated, in a supercell of 54 atoms whose images lie 12.0 Å apart. There, at one mean-value k-point, away from Γ, VASP relaxed 81 defect structures with PBEsol, and then, with r²SCAN, the best at each charge that the defect held. A relaxation stops, often at its first step in the second functional, once it is predicted to gain under 4 meV more in the first or 8 meV in the second (16 after its first step), and that gain is counted. One that runs out of steps may have up to 50 meV left. The size correction (after Kumagai and Oba) uses a static permittivity of 13.6. Of the structures in PBEsol, 28 began from random places, at charges of +2, +1 and 0. Where PBEsol left other forms near the best there, the lowest few were relaxed in r²SCAN too. Last, six in PBEsol began from the best structure of a nearby charge. That stage, with its finds carried to nearby charges, lowered the first supercell's own state by 0.15 eV at +1, 0.16 eV at 0 and 0.14 eV at −1.", "Only its likeliest places and some random ones were calculated, so a lower one may have been missed.", "A guest that takes a host atom's site, and leaves that atom between the others, can count as this defect too, but the search often misses such forms. The values aren't compared with those of the two as separate defects, which may cost less.", "Only the nearest neighbours are listed, so longer bonds may be left out.", "Every value leaves out spin–orbit coupling, which in r²SCAN narrows the host's gap by 0.11 eV (11%).", "The host was relaxed with its symmetry kept. On a coarser k-mesh that both codes took, VASP's gap with the supercell's PAW files differs from our DFT code's in HSE06 by −0.016 eV (−1.2%), and in DD-RSH-CAM by −0.075 eV (−4.7%). The conduction-band bottom is set by our DFT code's gap, so depths below it from VASP's cells would change by as much against VASP's own.", "DD-RSH-CAM's share of exact exchange comes from the electronic permittivity in r²SCAN, and wasn't made self-consistent. Fitted to the screening in the random-phase approximation on r²SCAN's bands, its inverse range is 1.20 Å⁻¹.", "The search can still miss a lower structure. In 91 settled defects of a random sample, twelve further random starting structures at each charge that they held lowered the least energy at some Fermi level by over 0.1 eV in 11, in r²SCAN's first supercell. The median of those falls was 0.4 eV (17% of the gap), and the largest 1.9 eV. Counting unstable charges too, 27 of 424 states fell by over 0.1 eV. This record's values include no such further random structures.", "At a charge of +1, 0 and −1, the stage with random starts replaced the search's earlier state, for a gain of under 0.5 eV. That earlier state didn't go on to any larger supercell or hybrid, where it could be the lower. ", "To scale any error here, 0.1 eV is 7.4% of this crystal's gap in HSE06. The tests and other runs of ours that the methods' notes cite mostly used earlier builds of the programs."], "on r²SCAN": ["Aligned by the mean electrostatic potential, HSE06's valence-band top lies 0.17 eV below r²SCAN's, and its conduction-band bottom 0.25 eV above r²SCAN's, whose gap is 0.93 eV with the supercell's settings. Unless it is said below, a deep level stays put while those edges move, so its depth changes by that edge's shift.", "With r²SCAN, VASP also relaxed the states that are stable or nearly so in a larger supercell, of 128 atoms whose images lie 16.0 Å apart, and corrected them likewise. That changed their energies by +0.02 eV at +2 and −0.01 eV at +1. In that cell they and the perfect crystal were last relaxed with four k-points in place of one, which by itself changed their energies by up to 0.01 eV. The results include those changes, while the structures are the first cell's. Any other charge takes the change of the nearest one that was repeated. Counting from the valence-band top, the first cell alone gave (+2/+1) at 0.00 eV; (+1/0) not settled.", "The level (+1/0) isn't given: a further electron may well be held like the one before it, but this method can't show how deeply. It isn't known whether the defect can turn negative.", "At a charge of +1, with five unpaired electrons and 92% of the atoms' spin on one Cr, it has 4 As at 2.54 Å and 6 Ga at 2.86 to 2.90 Å.", "From its element at 0 K, whatever else that would form, it costs 0.07 eV less.", "Where Cr has a partly filled d or f shell, its levels are less sure, since r²SCAN misplaces such a shell. At a charge of +3 a state with five unpaired electrons lay lowest in PBEsol, but had some of its charge in a band. So the one that was kept, with three unpaired electrons, may be an excited state, and that charge more stable than it seems.", "These further numbers aren't settled. By r²SCAN's own states, at +4, +3, +2, +1, 0, −1 and −2, (+1/0) lies 0.35 eV inside the conduction band.", "These numbers aren't settled, and are only for information. With the Fermi level at the valence-band top, the formation energy came out at 2.67 eV or less at a charge of 0. A bound isn't a run's energy, but that of the next charge with a weakly bound carrier added.", "With the Fermi level at the valence-band top, the formation energy is 5.07 eV at a charge of −1 and 7.42 eV at −2. By these runs those charges are never stable, and in a larger cell the defect may not keep them.", "No formation energy is given at a charge of +4, where the spin that lay lowest in PBEsol had some of its charge in a band, so that the one that was kept may be an excited state.", "At a charge of +3, where it isn't stable, the last carriers may be the band's own, which only so small a cell holds near the defect. The size correction reaches 1.5 eV in the first supercell, so the energy at a charge of +3 is less sure.", "The chemical potentials rest on energies at 0 K in r²SCAN, by our DFT code, of the elements, the host and any competing phases, each relaxed within its symmetry and searched for lower magnetic states in small cells. Those phases were picked from lists of known and predicted crystals by earlier calculations and learned potentials' estimates, so one may have been missed. Unmeasured cells that seem to be only the host with a little of the guest weren't counted."], "on HSE06": ["Our DFT code then relaxed the perfect cell and nine of the defect's structures in HSE06, on the same lattice. The perfect cell's atoms hardly moved. The valence-band top is the perfect cell's highest level, moved by HSE06's step from its k-point to the true top, and the gap of 1.4 eV is HSE06's by our DFT code.", "At each structure's end our DFT code searched for a lower electronic state, with the net spin free. The atoms were held in that search, so it can miss a state that is lower only once they have moved. At a charge of +4 it found a state 0.07 eV lower, with a net moment of 4.0 μB, which isn't counted, since a carrier is in a band or a wide orbital there, which gains too much by exchange with itself in so small a cell.", "With r²SCAN, VASP also relaxed the states that are stable or nearly so in a larger supercell, of 128 atoms whose images lie 16.0 Å apart, and corrected them likewise. That changed their energies by +0.02 eV at +2 and −0.01 eV at +1. In that cell they and the perfect crystal were last relaxed with four k-points in place of one, which by itself changed their energies by up to 0.01 eV. HSE06 wasn't run in that cell, and its energies at those charges are given the same changes. Any other charge takes the change of the nearest one that was repeated.", "As the Fermi level rises through the gap, the defect's charge goes from +1 to 0. (+1/0) isn't settled: at a charge of 0, a further electron may well be held like the one before it, but this method can't show by how much. It isn't known whether the defect can turn negative.", "Counting from the valence-band top, the study from r²SCAN's energies, in the same gap, has (+1/0) not settled.", "At a charge of +1, with five unpaired electrons and 80% of the atoms' spin on one Cr, it has 4 As at 2.55 Å and 6 Ga at 2.89 Å.", "In HSE06 some of the charge is in a band at a charge of +3, so that state is left out.", "The defect's own relaxation in HSE06 gained 0.01 eV at +4, 0.01 eV at +2, 0.01 eV at +1, 0.01 eV at 0, 0.01 eV at −1 and 0.04 eV at −2.", "Where Cr has a partly filled d or f shell, its levels are less sure, since its starting structures and spins come from semilocal functionals, and a hybrid too can misplace such a shell.", "These further numbers aren't settled. By HSE06's own states, at +4, +3, +2, +1, 0, −1 and −2, (+1/0) lies 0.58 eV inside the conduction band."], "on DD-RSH-CAM": ["Our DFT code then relaxed the perfect cell and nine of the defect's structures in DD-RSH-CAM, on the same lattice. The perfect cell's atoms hardly moved. The valence-band top is the perfect cell's highest level, moved by DD-RSH-CAM's step from its k-point to the true top, and the gap of 1.6 eV is DD-RSH-CAM's by our DFT code. DD-RSH-CAM's share of exact exchange falls from 100% at short range to 9% at long range, which is the inverse of the crystal's electronic permittivity, and is half way between at 0.4 Å.", "At each structure's end our DFT code searched for a lower electronic state, with the net spin free. The atoms were held in that search, so it can miss a state that is lower only once they have moved. At a charge of +4 it found a state 0.30 eV lower, with a net moment of 4.0 μB, which isn't counted, since a carrier is in a band or a wide orbital there, which gains too much by exchange with itself in so small a cell.", "With r²SCAN, VASP also relaxed the states that are stable or nearly so in a larger supercell, of 128 atoms whose images lie 16.0 Å apart, and corrected them likewise. That changed their energies by +0.02 eV at +2 and −0.01 eV at +1. In that cell they and the perfect crystal were last relaxed with four k-points in place of one, which by itself changed their energies by up to 0.01 eV. DD-RSH-CAM wasn't run in that cell, and its energies at those charges are given the same changes. Any other charge takes the change of the nearest one that was repeated.", "As the Fermi level rises through the gap, the defect's charge goes from +2 to +1, then 0. (+2/+1) lies 0.10 eV above the valence-band top and 1.47 eV below the conduction-band bottom. (+1/0) isn't settled: at a charge of 0, a further electron may well be held like the one before it, but this method can't show by how much. It isn't known whether the defect can turn negative.", "Counting from the valence-band top, the study from r²SCAN's energies, in HSE06's gap of 1.4 eV, has (+1/0) not settled.", "At a charge of +2, with four unpaired electrons and 91% of the atoms' spin on one Cr, it has 4 Ga at 2.66 Å and 6 As at 2.76 to 2.93 Å. At a charge of +1, with five unpaired electrons and 83% of the atoms' spin on one Cr, it has 4 As at 2.55 Å and 6 Ga at 2.89 Å.", "In DD-RSH-CAM some of the charge is in a band at a charge of +3, −1 and −2, so those are left out.", "The defect's own relaxation in DD-RSH-CAM gained 0.04 eV at +4, 0.03 eV at +2, 0.01 eV at +1 and 0.09 eV at 0.", "Where Cr has a partly filled d or f shell, its levels are less sure, since its starting structures and spins come from semilocal functionals, and a hybrid too can misplace such a shell. That near the valence-band top, and at so high a charge, (+2/+1) may not lie in the gap at all, given the error of the correction for the cell's size.", "These further numbers aren't settled. By DD-RSH-CAM's own states, at +4, +3, +2, +1, 0, −1 and −2, (+1/0) lies 0.46 eV inside the conduction band. The energy of so spread an electron depends on the cell. At its one k-point, the perfect crystal's lowest empty level lies 0.83 eV above the conduction-band bottom, and the electron gains up to 0.15 eV by exchange with itself."]}, "run_times": ["HSE06 single point, with a search for lower states, in our DFT code (54 atoms): 215 s on 8 vCPUs (AMD EPYC).", "HSE06 relaxation, with a search for lower states, in our DFT code (54 atoms): 106 s on 8 vCPUs (AMD EPYC).", "HSE06 band edges of the host in our DFT code (2 atoms): 6 s on 16 vCPUs (AMD EPYC).", "HSE06 relaxation, with a search for lower states, in our DFT code, 9 runs (55 atoms): 18 to 34 s each on one H200.", "DD-RSH-CAM single point, with a search for lower states, in our DFT code (54 atoms): 335 s on 8 vCPUs (AMD EPYC).", "DD-RSH-CAM relaxation, with a search for lower states, in our DFT code (54 atoms): 195 s on 8 vCPUs (AMD EPYC).", "DD-RSH-CAM band edges of the host in our DFT code (2 atoms): 8 s on 16 vCPUs (AMD EPYC).", "DD-RSH-CAM relaxation, with a search for lower states, in our DFT code, 9 runs (55 atoms): 33 to 62 s each on one H200.", "HSE06 single point of a reference in our DFT code (2 atoms): 29 s on 8 vCPUs (AMD EPYC).", "r²SCAN single point, with a search for lower states, in our DFT code, 2 runs (54 to 55 atoms): 48 to 83 s each on 8 vCPUs (AMD EPYC).", "r²SCAN single point of a reference in our DFT code (2 atoms): 8 s on 8 vCPUs (AMD EPYC)."]}